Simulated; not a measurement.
{"formula": "Ba3Rh2Ga4", "space_group": "C2/m", "property": "electric field gradients and quadrupole couplings", "method": {"name": "r²SCAN", "program": "dft", "known_error": "In our tests on 74 crystals, 83 quadrupole couplings of various elements lay typically 10% from the measured ones, and within 25% four times in five, though small ones can be far off."}, "notes": ["The gradients are for atoms at rest. Vzz is the tensor's principal value of largest size. A coupling is the size of eQVzz/h, for the isotope's tabulated quadrupole moment Q (Stone, IAEA, INDC(NDS)-0833, 2021). A site's number counts its element's sites in the structure's order."], "caution": "Some of these results are doubtful; see the notes after them.", "structure": {"cell": {"a": 12.315, "b": 4.557, "c": 8.662, "beta": 103.36}, "sites": [["Ba", "2a", 0, 0, 0], ["Ba", "4i", 0.3948, 0, 0.3129], ["Rh", "4i", 0.2966, 0, 0.6373], ["Ga", "4i", 0.1362, 0, 0.3976], ["Ga", "4i", 0.2776, 0, 0.9174]], "relaxed_in": "r²SCAN", "starting_structure": "a calculated one from the Alexandria database"}, "values": {"sites": {"Ba1": {"Vzz_1e21_V_per_m2": -12.0, "asymmetry": 0.67, "isotope": "137Ba", "quadrupole_coupling_size_MHz": 68.6, "highest_NQR_line_MHz": 36.8}, "Ba2": {"Vzz_1e21_V_per_m2": 7.5, "asymmetry": 0.74, "isotope": "137Ba", "quadrupole_coupling_size_MHz": 42.8, "highest_NQR_line_MHz": 23.3}, "Rh": {"Vzz_1e21_V_per_m2": 3.88, "asymmetry": 0.28}, "Ga1": {"Vzz_1e21_V_per_m2": 8.56, "asymmetry": 0.47, "Vzz_axis": "at 72° to its shortest bond (to Rh)", "isotope": "69Ga", "quadrupole_coupling_size_MHz": 35.4, "highest_NQR_line_MHz": 18.3}, "Ga2": {"Vzz_1e21_V_per_m2": -5.07, "asymmetry": 0.29, "Vzz_axis": "towards a neighbouring Rh", "isotope": "69Ga", "quadrupole_coupling_size_MHz": 21.0, "highest_NQR_line_MHz": 10.6}}}, "ground_state": {"method": "r²SCAN", "program": "dft", "energy_above_hull_meV_per_atom": 90, "magnetic_order": "none"}, "notes_on_the_results": {"notes": ["By Löwdin's projections, Ga1's p orbital along the axis of Vzz holds 0.60 electrons, and the two across it 0.72 each on average; Ga2's p orbital along the axis of Vzz holds 0.72 electrons, and the two across it 0.69 each on average. These counts move charge from anions to cations, so they compare only between sites with like neighbours, and to about 0.03 electron. In our tests an imbalance of under 0.2 electron followed the gradient poorly.", "At Ba1, Ba2 and Rh, a coarser mesh of k-points may change the gradient by up to a quarter, or by 0.04 × 10²¹ V/m² where it is small."]}, "run_times": {"this_property": ["r²SCAN single point with electric field gradients, 2 runs (9 atoms): 21 s (784 k-points) and 36 s (1,728 k-points) on 16 vCPUs (AMD EPYC).", "r²SCAN single point (9 atoms, 432 k-points): 18 s on 16 vCPUs (AMD EPYC).", "Together these used 20 vCPU-minutes."]}}